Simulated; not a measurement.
{"formula": "PbZrO3", "space_group": "Pbam", "property": "a dopant's or impurity's charge states, levels and formation energy", "of": {"defect": "Mg on Zr's site"}, "series": ["Guests on Zr's site in PbZrO3 (Pbam)", "Mg on Zr's site in different crystals"], "results": {"r²SCAN": {"method": {"name": "r²SCAN supercell at one k-point, searched from several starting structures in PBEsol, corrected for its size, and set against HSE06's band edges, with the energies of the states that are stable or nearly so from a larger supercell of 160 atoms", "program": "VASP 6.6.1 for the supercells and the alignment of the band edges, and our DFT code for the host's permittivities, gap in HSE06 and competing phases, with our own scripts for the search, the relaxations and the size correction", "known_error": "As it's run here, against 16 measured levels of s and p elements on a site (12 in Si or Ge), this method was 0.09 eV off on average, or 7% of the gap (34% at worst), where guessing mid-gap is 31% off. That passed our mark. It gave no value for 2 more. The tests of the method as it's run here weren't blind: the calculation, and our rules for which values count, were refined after results on those cases had been seen, though nothing was fitted to them. Localised holes have come out as much as 0.8 eV too deep, which for Zn in Ga₂O₃ was 108% of the measured depth. Formation energies were checked only for 8 interstitial 3d metals in Si, and were 0.43 eV (16%) from measured ones on average, and mostly too low.", "formation_energies": "They are VASP's, all raised by 0.03 eV, which is our DFT code's difference from it on single points at a charge of −2, each with its own elements. That is because VASP's PAW files here are lighter."}, "values": {"host_band_gap_in_HSE06_eV": 3.85, "stable_charges": null, "transition_levels": [{"charges": "-1/-2", "above_valence_band_eV": null, "below_conduction_band_eV": null}], "formation_energy_with_fermi_level_at_valence_band_top_eV": {"-1": null, "-2": 3.47}, "formation_energy_with_fermi_level_in_mid_gap_eV": -0.39, "growth_for_these_energies": {"favours_the_defect": "most", "chemical_potentials_from_elements_at_0_K_eV": {"Mg": -4.85, "Zr": -9.04}, "in_equilibrium_with": ["the phases into which the crystal would decompose, in its place", "O₂ gas at 1000 K and 1 bar", "solid MgO from the Materials Project", "solid ZrO₂ from the Materials Project"]}, "unpaired_electrons": {"-1": 1, "-2": 0}}, "bader_charges": {"method": "Bader's partition of r²SCAN's density in our DFT code, on VASP's structures and spins, in units of e. They are usually much smaller than formal charges.", "by_the_cell's_charge": {"0": {"guest": 1.76, "atom_that_it_replaces": 2.67, "nearest_neighbours": [{"element": "O", "count": 6, "mean_charge": -1.35, "in_the_perfect_crystal": -1.35}]}, "−2": {"guest": 1.76, "atom_that_it_replaces": 2.67, "nearest_neighbours": [{"element": "O", "count": 6, "mean_charge": -1.38, "in_the_perfect_crystal": -1.35}]}}}, "second_code": {"method": "Our DFT code repeated the stable states in r²SCAN as single points on VASP's structures and spins, with its own PAW files and its own energies of the elements. It then searched each for a lower electronic state, with the spin free and the atoms held. The structures, the band edges, any change in a larger supercell and any hydrogen-like estimate are taken from the first calculation, so those aren't checked.", "formation_energy_from_the_elements_in_mid_gap": {"VASP_eV": 3.78, "dft_eV": 3.81, "difference_as_percent": 0.7}, "search_by_charge": {"0": "It found no state more than 0.05 eV lower.", "−2": "It found no state more than 0.05 eV lower."}}}, "HSE06": {"method": {"name": "HSE06 supercell at one k-point, with the atoms relaxed from where r²SCAN left them after a search in PBEsol, and also from where the other hybrid did, and corrected for its size, with r²SCAN's changes of energy in a larger supercell of 160 atoms", "program": "Our DFT code, after the semilocal runs in VASP 6.6.1, with our own scripts for the search, the relaxations and the size correction", "known_error": "As it's run here, against 18 measured levels of s and p elements on a site (13 in Si or Ge), this method was 0.08 eV off on average, or 9% of the gap (36% at worst), and mostly too high, where guessing mid-gap is 32% off. That passed our mark. The tests of the method as it's run here weren't blind: the calculation, and our rules for which values count, were refined after results on those cases had been seen, though nothing was fitted to them. It usually binds a localised hole less deeply than the study in r²SCAN does."}, "values": {"host_band_gap_eV": 3.93, "stable_charges": [0, -2], "further_charges_may_be_stable": true, "transition_levels": [{"charges": "0/-2", "above_valence_band_eV": 0.49, "below_conduction_band_eV": 3.44}]}}, "DD-RSH-CAM": {"method": {"name": "DD-RSH-CAM supercell at one k-point, with the atoms relaxed from where r²SCAN left them after a search in PBEsol, and also from where the other hybrid did, and corrected for its size, with r²SCAN's changes of energy in a larger supercell of 160 atoms", "program": "Our DFT code, after the semilocal runs in VASP 6.6.1, with our own scripts for the search, the relaxations and the size correction", "known_error": "As it's run here, against 16 measured levels of s and p elements on a site (13 in Si or Ge), this method was 0.10 eV off on average, or 10% of the gap (42% at worst), and mostly too high, where guessing mid-gap is 31% off. That passed our mark. It gave no value for 2 more. The tests of the method as it's run here weren't blind: the calculation, and our rules for which values count, were refined after results on those cases had been seen, though nothing was fitted to them. Localised holes have come out over 1 eV too deep, which for Li in MgO is over 150% of the measured depth."}, "values": {"stable_charges": null, "transition_levels": null}}}, "formation_energy_from_the_elements_in_mid_gap": {"about": "The guest comes from its element at 0 K, and any atom that it replaces returns to its own, so no compound limits their chemical potentials. The Fermi level is in the middle of HSE06's gap, and each method has its own lowest charge there. The elements have r²SCAN's structures and magnetic orders in each method, but for weak moments and moves worth under 0.05 eV, and any change that r²SCAN found in a larger supercell is added in each. Unless it's noted otherwise, the r²SCAN and rev-vdW-DF2 values are VASP's, shifted by our DFT code's difference from it on single points in r²SCAN. The HSE06 value comes from the same code and supercells as its levels, with no dispersion forces. The rev-vdW-DF2 value comes from single points in VASP on r²SCAN's structures and spins, at each charge within 0.5 eV of the lowest in r²SCAN. HSE06's and rev-vdW-DF2's formation energies haven't been checked against measurements. HSE06's value rests on elemental Zr, and a hybrid is poorly suited to a metal with partly filled d bands.", "r²SCAN": {"program": "VASP, shifted towards our DFT code", "charge": -2, "energy_eV": 3.81}, "HSE06": {"program": "our DFT code", "charge": -2, "energy_eV": 3.89, "by_charge_with_fermi_level_at_valence_band_top_eV": {"0": 6.84, "−2": 7.81}}, "rev-vdW-DF2": {"program": "VASP, shifted towards our DFT code", "charge": -2, "energy_eV": 3.42}, "agreement": {"on_the_sign": "they agree", "spread_eV": 0.47, "spread_as_percent_of_the_mean_size": 13}}, "explaining_quantities": {"about": "These are for the first supercell, and the charges that came out stable, except those whose energy is only an estimate. Each functional relaxes from the last one's structure, and stops once it's predicted to gain under 8 meV more (16 in r²SCAN, after its first step), so distances may be a few hundredths of an Å off its own minimum, or still the last one's. One k-point can split bonds that should be equal, by as much as 6% for a soft centre in a narrow gap, and so a splitting of that size doesn't show a real distortion. A guest's move off its site may be false too. Orbitals are Kohn–Sham ones at the supercell's one k-point, which misses the band edges, and count from that functional's own valence-band top with no correction for the cell's charge, so they aren't transition levels. The nearest atoms needn't all be bonded.", "host_band_edges_on_r²SCAN's_structure_with_the_mean_potentials_aligned": {"r²SCAN": {"valence_band_top_eV": 0.0, "conduction_band_bottom_eV": 3.27}, "HSE06": {"valence_band_top_eV": -0.44, "conduction_band_bottom_eV": 3.41}}, "host_static_permittivity_in_r²SCAN_principal_values": [45.6, 101.4, 156.6], "r²SCAN": {"moments_and_shares": "within VASP's atomic spheres", "nearest_atoms_of_the_replaced_atom_Å": {"O": [2.06, 2.1, 2.11, 2.16, 2.21]}, "by_charge": {"0": {"is_settled": false, "nearest_atoms_Å": {"O": [2.06, 2.07, 2.17, 2.18, 2.28]}, "guest_off_its_site_Å": 0.11, "largest_move_of_a_host_atom_Å": 0.62, "the_cell's_moment_μB": 0, "highest_filled_orbital": {"eV": -0.14, "percent_on_the_guest": 0}, "lowest_empty_orbital": {"eV": 1.31, "percent_on_the_guest": 0}}, "-2": {"is_settled": false, "nearest_atoms_Å": {"O": [2.08, 2.08, 2.09, 2.12, 2.16, 2.23]}, "guest_off_its_site_Å": 0.02, "the_cell's_moment_μB": 0, "highest_filled_orbital": {"eV": -0.18, "percent_on_the_guest": 0}, "lowest_empty_orbital": {"eV": 3.89, "percent_on_the_guest": 0}}}}, "HSE06": {"moments_and_shares": "Hirshfeld's and Voronoi's, in our DFT code", "nearest_atoms_of_the_replaced_atom_Å": {"O": [2.03, 2.09, 2.11, 2.16, 2.22]}, "by_charge": {"0": {"nearest_atoms_Å": {"O": [2.07, 2.08, 2.19, 2.2, 2.31]}, "guest_off_its_site_Å": 0.12, "largest_move_of_a_host_atom_Å": 0.64, "the_cell's_moment_μB": 0, "highest_filled_orbital": {"eV": -0.21, "percent_on_the_guest": 0}, "lowest_empty_orbital": {"eV": 2.19, "percent_on_the_guest": 0}}, "-2": {"nearest_atoms_Å": {"O": [2.07, 2.09, 2.1, 2.13, 2.19, 2.26]}, "guest_off_its_site_Å": 0.03, "largest_move_of_a_host_atom_Å": 0.37, "the_cell's_moment_μB": 0, "highest_filled_orbital": {"eV": -0.26, "percent_on_the_guest": 0}, "lowest_empty_orbital": {"eV": 4.53, "percent_on_the_guest": 0}}}}, "DD-RSH-CAM": {"moments_and_shares": "Hirshfeld's and Voronoi's, in our DFT code", "nearest_atoms_of_the_replaced_atom_Å": {"O": [2.01, 2.09, 2.1, 2.13, 2.25]}, "by_charge": {"0": {"is_settled": false, "nearest_atoms_Å": {"O": [2.02, 2.06, 2.07, 2.2, 2.21, 2.37]}, "guest_off_its_site_Å": 0.14, "largest_move_of_a_host_atom_Å": 0.64, "the_cell's_moment_μB": 0, "highest_filled_orbital": {"eV": -0.3, "percent_on_the_guest": 0}, "lowest_empty_orbital": {"eV": 2.86, "percent_on_the_guest": 0}}, "-2": {"is_settled": false, "nearest_atoms_Å": {"O": [2.01, 2.07, 2.07, 2.14, 2.15, 2.35]}, "guest_off_its_site_Å": 0.09, "largest_move_of_a_host_atom_Å": 0.6, "the_cell's_moment_μB": 0, "highest_filled_orbital": {"eV": -0.37, "percent_on_the_guest": 0}, "lowest_empty_orbital": {"eV": 4.93, "percent_on_the_guest": 0}}}}}, "structure": {"host": {"relaxed_in": "r²SCAN", "relaxed_by": "our DFT code", "cell": {"a": 5.916, "b": 11.826, "c": 8.22}, "sites": [["Pb", "4g", 0.2027, 0.1301, 0], ["Pb", "4h", 0.1936, 0.1242, 0.5], ["Zr", "8i", 0.2397, 0.3762, 0.2504], ["O", "4e", 0, 0, 0.2963], ["O", "4f", 0, 0.5, 0.2687], ["O", "4g", 0.1987, 0.9032, 0], ["O", "4h", 0.2235, 0.8446, 0.5], ["O", "8i", 0.0328, 0.2382, 0.2205]], "starting_structure": "a measured one from the Crystallography Open Database"}, "defect_in_r²SCAN": {"supercell_vectors_Å": [[-5.916, 0.0, 8.22], [5.916, 0.0, 8.22], [0.0, 11.826, 0.0]], "the_16_nearest_atoms_from_the_guest_by_charge_Å": {"0, not settled": [["O", -1.36, 1.5, 0.3], ["O", -1.12, -1.73, -0.09], ["O", 0.44, 0.34, -1.99], ["O", 0.32, -0.41, 2.11], ["O", 1.51, 1.5, 0.49], ["O", 1.9, -1.25, -0.08], ["Pb", 2.51, -0.04, 1.72], ["Pb", 0.05, 2.77, 1.88], ["Pb", -0.17, -2.81, 1.89], ["Pb", 2.75, -0.07, -2.0], ["Pb", -0.14, -2.83, -1.95], ["Pb", 0.33, 2.8, -2.01], ["Pb", -3.08, -0.09, -2.02], ["Pb", -3.12, 0.02, 2.01], ["Zr", 0.09, -0.03, -4.04], ["Zr", -2.81, 2.9, 0.05]], "-2, not settled": [["O", -1.34, 1.57, 0.22], ["O", -1.2, -1.7, -0.13], ["O", 0.33, 0.3, -2.04], ["O", 0.2, -0.33, 2.08], ["O", 1.53, 1.48, 0.34], ["O", 1.75, -1.37, -0.13], ["Pb", 2.56, -0.05, 1.88], ["Pb", 2.63, -0.09, -1.95], ["Pb", 0.22, 2.7, 1.88], ["Pb", -0.27, -2.73, 1.84], ["Pb", 0.28, 2.81, -1.92], ["Pb", -0.21, -2.81, -1.97], ["Pb", -3.18, -0.06, -2.05], ["Pb", -3.21, 0.04, 2.06], ["Zr", -2.83, 2.91, 0.02], ["Zr", -0.01, 0.0, -4.08]]}}}, "notes": {"on all the methods": ["The perfect crystal gains by a distortion that a defect or a carrier set off in another calculation, so it is probably unstable at 0 K. These numbers count from the undistorted form, and a state whose cell has taken up that distortion comes out too low.", "Charges from 0 to −2 were calculated, in a supercell of 80 atoms whose images lie 10.1 Å apart. There, at one mean-value k-point, away from Γ, VASP relaxed 64 defect structures with PBEsol, and then, with r²SCAN, the best at each charge that the defect held. A relaxation stops, often at its first step in the second functional, once it is predicted to gain under 4 meV more in the first or 8 meV in the second (16 after its first step), and that gain is counted. One that runs out of steps may have up to 50 meV left. The size correction (after Kumagai and Oba) uses a static permittivity of 46 to 157 by axis. Of the structures in PBEsol, 20 began from random distortions, at charges of 0, −1 and −2, and one of these came to no usable end. Where PBEsol left other forms near the best there, the lowest few were relaxed in r²SCAN too. Last, at 0, 16 in PBEsol began with two of the host's O atoms joined. That stage found no clearly lower state that is counted.", "Every value leaves out spin–orbit coupling, which in r²SCAN narrows the host's gap by 0.29 eV (9%).", "The host was relaxed with its symmetry kept. On a coarser k-mesh that both codes took, VASP's gap with the supercell's PAW files differs from our DFT code's in HSE06 by +0.016 eV (+0.4%), and in DD-RSH-CAM by +0.048 eV (+1.1%). The conduction-band bottom is set by our DFT code's gap, so depths below it from VASP's cells would change by as much against VASP's own.", "DD-RSH-CAM's share of exact exchange comes from the electronic permittivity in r²SCAN, and wasn't made self-consistent. Fitted to the screening in the random-phase approximation on r²SCAN's bands, its inverse range is 1.36 Å⁻¹.", "The search can still miss a lower structure. In 91 settled defects of a random sample, twelve further random starting structures at each charge that they held lowered the least energy at some Fermi level by over 0.1 eV in 11, in r²SCAN's first supercell. The median of those falls was 0.4 eV (17% of the gap), and the largest 1.9 eV. Counting unstable charges too, 27 of 424 states fell by over 0.1 eV. This record's values include no such further random structures.", "To scale any error here, 0.1 eV is 2.6% of this crystal's gap in HSE06. The tests and other runs of ours that the methods' notes cite mostly used earlier builds of the programs."], "on r²SCAN": ["Aligned by the mean electrostatic potential, HSE06's valence-band top lies 0.45 eV below r²SCAN's, and its conduction-band bottom 0.14 eV above r²SCAN's, whose gap is 3.27 eV with the supercell's settings. Unless it is said below, a deep level stays put while those edges move, so its depth changes by that edge's shift.", "With r²SCAN, VASP also relaxed the states that are stable or nearly so in a larger supercell, of 160 atoms whose images lie 14.4 Å apart, and corrected them likewise. That changed their energies by +0.01 eV at 0, +0.01 eV at −1, 0.00 eV at −1 with the hole trapped and 0.00 eV at −2. The results include those changes, while the structures and the relaxation that follows a capture are the first cell's. Any other charge takes the change of the nearest one that was repeated without a trapped carrier. Counting from the valence-band top, the first cell alone gave (0/−2) at 0.58 eV. Not all of that is settled.", "At a charge of −2, it has 6 O at 2.08 to 2.23 Å, where Zr had 6 O at 2.04 to 2.21 Å.", "These energies put the crystal 34 meV per atom above its competing phases of other formulas, so it is taken as level with them, which narrows the chemical potentials' range or fixes them.", "The following capture's numbers are only for information, and aren't settled, since the energy of one of its two charges isn't. At a charge of −1 the defect can capture an electron from the conduction-band bottom, which frees 3.40 eV. The atoms then move, by 4.1 amu^½ Å in mass-weighted distance, and give 0.92 eV to phonons, so the emission peaks at 2.48 eV. Of that relaxation, 0.29 eV is the correction for the cell's size, mostly for the ions' polarisation beyond it. The motion and its forces are only those within the cell. By the forces that set off that motion, the phonons' mean energy is 50 meV, and so the Huang–Rhys factor is 18. That makes the band 0.51 eV wide at half its height in the cold, and 0.58 eV at 300 K. The two states' parabolas cross 1.7 eV up, which is the classical barrier to capture without light. Any error in HSE06's gap passes into these energies. This capture is at the level (−1/−2), 0.46 eV above the valence-band top and 3.40 eV below the conduction-band bottom. That isn't among the levels above, since the state at a charge of −1 misses being stable by 0.12 eV where it comes nearest. In that state the hole traps itself. 30% of its orbital is on one Pb, with 46% in all on three O nearby. The Pb's 3 bonds to O, of 2.39 to 2.54 Å, shorten by between 0.07 and 0.15 Å.", "No run was made at a positive charge, since the search stops where PBEsol shows no level of the defect's own for more holes, so such a state isn't ruled out.", "The charge −1 misses being stable by 0.12 eV. But its hole is taken to move with the valence-band top from r²SCAN to HSE06, which adds 0.45 eV, while those at 0 aren't, with much the same bonds to the guest. So it may be stable, and its energy and levels aren't settled. Whether a charge more positive than −1 is stable isn't known, since that turns on an energy that this method can't give.", "These numbers aren't settled, and are only for information. The charges that came out stable are 0 and −2. With the Fermi level at the valence-band top, the formation energy came out at 2.32 eV at a charge of 0 and 3.01 eV at −1. A localised carrier's energy is from an orbital of the distorted cell without it, and moves with its band edge from r²SCAN to HSE06. Counted from the valence-band top, the runs put the level (0/−2) at 0.58 eV.", "O₂ is taken as no richer than at 1000 K and 1 bar, and all else is at 0 K. With the Fermi level less than 2.12 eV below the conduction-band bottom its energy is below zero, so it would form until it had pushed the Fermi level back.", "In such a compound of Pb, HSE06's gap may be too wide as well as too narrow, and the levels' depths err with it. The edges' error also passes into the formation energies of charged states, and of those with a shallow or localised carrier.", "The chemical potentials rest on energies at 0 K in r²SCAN, by our DFT code, of the elements, the host and any competing phases, each relaxed within its symmetry and searched for lower magnetic states in small cells. Those phases were picked from lists of known and predicted crystals by earlier calculations and learned potentials' estimates, so one may have been missed. Unmeasured cells that seem to be only the host with a little of the guest weren't counted.", "Between the charges 0 and −2 this Mg's Bader charge changes by only 0.01 e, so the carriers that make that difference probably lie mostly on the host's atoms.", "This Mg has no valence electron left to give once the defect's charge is −2, so at 0 the further holes are on the host's atoms.", "Only the nearest neighbours are listed, so longer bonds may be left out."], "on HSE06": ["Our DFT code then relaxed the perfect cell and six of the defect's structures in HSE06, on the same lattice. The perfect cell's atoms moved by up to 0.05 Å, which gained 0.07 eV, and the defect's structures were given the same moves beforehand. The valence-band top and the gap of 3.92 eV are HSE06's by our DFT code for the crystal's own cell, whose atoms were relaxed likewise, but on a k-mesh and with its symmetry kept. That widened the gap by 0.07 eV.", "At each structure's end our DFT code searched for a lower electronic state, with the net spin free. The atoms were held in that search, so it can miss a state that is lower only once they have moved. For the states that count it found none more than 0.03 eV lower.", "At a charge of −1 the defect was also relaxed from the structure and spin that it has in DD-RSH-CAM, which gave no clearly lower state that it holds tightly. At a charge of −2 the defect was also relaxed from the structure and spin that it has in DD-RSH-CAM, which gave no clearly lower state that it holds tightly.", "With r²SCAN, VASP also relaxed the states that are stable or nearly so in a larger supercell, of 160 atoms whose images lie 14.4 Å apart, and corrected them likewise. That changed their energies by +0.01 eV at 0, 0.00 eV at −1 and 0.00 eV at −2. HSE06 wasn't run in that cell, and its energies at those charges are given the same changes. Any other charge takes the change of the nearest one that was repeated without a trapped carrier. Where its own hole is spread and not trapped, that state takes the change of the one without it.", "As the Fermi level rises through the gap, the defect's charge goes from 0 to −2. (0/−2) lies 0.49 eV above the valence-band top and 3.44 eV below the conduction-band bottom. It takes more than one electron at once (negative U), and there the charge −1 lies 0.24 eV higher. No positive state was found to be stable in the gap.", "Counting from the valence-band top, the study from r²SCAN's energies, in HSE06's gap of 3.85 eV on r²SCAN's structure, has (0/−2) at 0.58 eV. Not all of that study's levels are settled.", "At a charge of −2, it has 6 O at 2.07 to 2.26 Å, where Zr had 6 O at 2.03 to 2.22 Å.", "The defect's own relaxation in HSE06 gained 0.07 eV at 0, 0.03 eV at −1 and 0.04 eV at −2.", "The following capture's numbers are only for information, and aren't settled, since one of its two states isn't counted as stable. At a charge of 0 the defect can capture an electron from the conduction-band bottom, which frees 3.19 eV. Of that relaxation, 0.29 eV is the correction for the cell's size, mostly for the ions' polarisation beyond it. The motion and its forces are only those within the cell. By the forces that set off that motion, the phonons' mean energy is 49 meV, and so the Huang–Rhys factor is 34. That makes the band 0.67 eV wide at half its height in the cold, and 0.78 eV at 300 K. The two states' parabolas cross 0.35 eV up, which is the classical barrier to capture without light. Any error in HSE06's gap passes into these energies. This capture is at the level (0/−1), 0.73 eV above the valence-band top and 3.19 eV below the conduction-band bottom. That isn't among the levels above, since the state at a charge of −1 misses being stable by 0.24 eV where it comes nearest. In that state, with one unpaired electron and 79% of the atoms' spin on one Pb and three O, it has 6 O at 2.06 to 2.27 Å, where Zr had 6 O at 2.03 to 2.22 Å.", "No run was made at a positive charge, since the search stops where PBEsol shows no level of the defect's own for more holes, so such a state isn't ruled out.", "In such a compound of Pb, HSE06's gap may be too wide as well as too narrow, and the levels' depths err with it.", "This Mg has no valence electron left to give once the defect's charge is −2, so at 0 the further holes are on the host's atoms.", "Only the nearest neighbours are listed, so longer bonds may be left out."], "on DD-RSH-CAM": ["Our DFT code then relaxed the perfect cell and five of the defect's structures in DD-RSH-CAM, on the same lattice. The perfect cell's atoms moved by up to 0.17 Å, which gained 0.35 eV, and the defect's structures were given the same moves beforehand. The valence-band top and the gap of 4.42 eV are DD-RSH-CAM's by our DFT code for the crystal's own cell, whose atoms were relaxed likewise, but on a k-mesh and with its symmetry kept. That widened the gap by 0.08 eV. DD-RSH-CAM's share of exact exchange falls from 100% at short range to 18% at long range, which is the inverse of the crystal's electronic permittivity, and is half way between at 0.4 Å. Where a band edge is made of d levels whose shell isn't full, DD-RSH-CAM's gap can be far too wide: by 1 to 3 eV in the monoxides from MnO to NiO (Liu et al., 2020, J. Phys.: Condens. Matter 32, 015502). In our tests it is 0.7 eV too wide in TiO₂, whose shell is empty, and in LiCoO₂, whose cobalt has no moment, it is 6.5 eV where HSE06 gives 4.2.", "At each structure's end our DFT code searched for a lower electronic state, with the net spin free. The atoms were held in that search, so it can miss a state that is lower only once they have moved. For the states that count it found none more than 0.03 eV lower.", "At a charge of −2 the defect was also relaxed from the structure and spin that it has in HSE06, which gave the state that counts, whose gain on relaxing is from there.", "With r²SCAN, VASP also relaxed the states that are stable or nearly so in a larger supercell, of 160 atoms whose images lie 14.4 Å apart, and corrected them likewise. That changed their energies by +0.01 eV at 0, 0.00 eV at −1 and 0.00 eV at −2. DD-RSH-CAM wasn't run in that cell, and its energies at those charges are given the same changes. Any other charge takes the change of the nearest one that was repeated without a trapped carrier. Where its own hole is spread and not trapped, that state takes the change of the one without it.", "Its levels in DD-RSH-CAM aren't settled, since the perfect crystal itself gains 0.31 eV in that hybrid, on r²SCAN's lattice, by the distortion that the defect sets off.", "Counting from the valence-band top, the study from r²SCAN's energies, in HSE06's gap of 3.9 eV, has (0/−2) at 0.58 eV. That puts (0/−2) 3.28 eV below HSE06's conduction-band bottom. Not all of that study's levels are settled.", "These further numbers aren't settled. By DD-RSH-CAM's own states, at 0, −1 and −2, the metastable (−1/−2) lies 0.31 eV above the valence-band top, and (0/−2) lies 0.62 eV above the valence-band top."]}, "run_times": ["HSE06 single point, with a search for lower states, in our DFT code, 2 runs (80 atoms): 675 to 887 s each on 8 vCPUs (Intel Xeon).", "HSE06 relaxation, with a search for lower states, in our DFT code, 7 runs (80 atoms): 530 to 2,101 s each on 8 vCPUs (AMD EPYC, Intel Xeon).", "HSE06 band edges of the host in our DFT code (40 atoms): 43 s on 16 vCPUs (AMD EPYC).", "HSE06 relaxation of the host's own cell in our DFT code (40 atoms): 519 s on 8 vCPUs (Intel Xeon).", "HSE06 band edges of the host in our DFT code (40 atoms): 272 s on 8 vCPUs (Intel Xeon).", "DD-RSH-CAM single point, with a search for lower states, in our DFT code (80 atoms): 997 s on 8 vCPUs (AMD EPYC).", "DD-RSH-CAM relaxation, with a search for lower states, in our DFT code, 8 runs (80 atoms): 1,103 to 4,686 s each on 8 vCPUs (AMD EPYC, Intel Xeon).", "DD-RSH-CAM band edges of the host in our DFT code (40 atoms): 105 s on 16 vCPUs (AMD EPYC).", "DD-RSH-CAM relaxation of the host's own cell in our DFT code (40 atoms): 431 s on 8 vCPUs (AMD EPYC).", "DD-RSH-CAM band edges of the host in our DFT code (40 atoms): 444 s on 8 vCPUs (Intel Xeon).", "HSE06 single point of a reference in our DFT code, 2 runs (2 atoms): 24 to 41 s each on 8 vCPUs (AMD EPYC).", "r²SCAN single point, with a search for lower states, in our DFT code, 3 runs (80 atoms): 49 to 177 s each on 8 vCPUs (AMD EPYC, Intel Xeon).", "r²SCAN single point of a reference in our DFT code, 2 runs (2 atoms): 4 to 8 s each on 8 vCPUs (AMD EPYC)."]}